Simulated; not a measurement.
{"formula": "La3CTe", "space_group": "P2_1/m", "property": "Bader charges", "method": {"name": "r²SCAN+rVV10, with Bader's analysis of the density", "program": "our DFT code", "known_error": "In our tests on over 100 crystals, our DFT code's and VASP's mean charges of an element differed by 0.01 e in the median, and by about 0.3 e at most, in perchlorates, where our DFT code's match a calculation with all the electrons."}, "notes": ["Sites are numbered by element in the order of the structure's list, and are given only where an element's atoms differ by 0.05 e or more.", "A Bader charge is not an oxidation state: in a salt it's usually smaller, and in an alloy it also counts how the atoms share the space.", "Our own script averages the atoms' charges, and gives any maximum of the density on a bond between two like atoms of a non-metal or metalloid to those atoms.", "The values leave out spin–orbit coupling.", "The remaining notes are on the crystal's structure and ground state.", "r²SCAN+rVV10 can give a metal moments that are too large, or that the real one lacks, and can choose the wrong order."], "caution": "Some of these results are doubtful; see the notes after them.", "structure": {"cell": {"a": 8.83, "b": 4.044, "c": 8.76, "beta": 107.18}, "sites": [["La", "2e", 0.0536, 0.25, 0.3533], ["La", "2e", 0.2305, 0.25, 0.9644], ["La", "2e", 0.6356, 0.25, 0.3283], ["C", "2e", 0.1673, 0.25, 0.6663], ["Te", "2e", 0.675, 0.25, 0.7113]], "relaxed_in": "r²SCAN+rVV10", "starting_structure": "a calculated one from the Alexandria database"}, "values": {"mean_charges_e": null}, "ground_state": {"method": "r²SCAN+rVV10", "program": "our DFT code", "energy_above_hull_meV_per_atom": 51, "magnetic_order": "ferromagnetic", "kind_of_order_is_decided_in_this_method": false}, "notes_on_the_results": {"notes": ["A run for this analysis departs from the ground state's: a moment differs by 0.47 μB. So one of the two isn't converged, or they are in different states. For that reason its figures, which follow, don't count as the crystal's values.", "Bader charges, in e, as each element's mean: La +1.16, C −2.06 and Te −1.42.", "Where an element's atoms differ, their charges by site are: La1 +1.34, La2 +0.78 and La3 +1.36.", "The atoms' regions have mean volumes, in Å³, of: La 29.3, C 20.1 and Te 41.4.", "The remaining notes are on the crystal's structure and ground state.", "The magnetic order is undecided, since a rougher run with opposed spins, which are slight within the atomic spheres, ended near or below parallel spins and wasn't followed up."]}, "run_times": {"this_property": ["Our DFT code, r²SCAN+rVV10 single point with Bader charges (10 atoms, 288 k-points, spin-polarised): 8.4 min on 16 vCPUs (Intel Xeon)."]}}